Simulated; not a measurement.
{"formula": "CaRh2Al2", "space_group": "P4/mbm", "property": "relaxed structure and formation energy", "method": {"name": "r²SCAN", "program": "dft", "known_error": "On alloys and other crystals with few anions or none in our tests, it missed measured formation enthalpies by 0.05 eV per atom and volumes by 1.5% on average. Its competing phases and elements may have used any of our builds. Put on one zero, their energies agreed within 0.13 meV per atom in nine of ten, but about one magnetic run in fifty ended in another state."}, "notes": ["A learned potential took the relaxation's first steps, and DFT finished it. No distortion of lower symmetry was looked for, except any that an order of spins or orbitals brings, so the crystal may be unstable against one.", "The hull is built from a list of measured and predicted phases of these elements, in the same method. Most of those were relaxed by a learned potential and then loosely by DFT, which in a few left the potential's cell as it was.", "In our tests the cohesive energies of 22 transition metals missed by 0.4 eV per atom on average, and a compound carries its elements' errors in proportion.", "The states at the Fermi level are averaged over about 0.1 eV.", "The formation energy is relative to fcc Ca, fcc Rh and fcc Al.", "Our list of phases has no other structure of this formula, so none was compared."], "structure": {"cell": {"a": 7.437, "c": 2.913}, "sites": [["Ca", "2a", 0, 0, 0], ["Rh", "4g", 0.1528, 0.6528, 0], ["Al", "4h", 0.3629, 0.8629, 0.5]], "relaxed_in": "r²SCAN", "before_relaxation": {"source": "a calculated one from the Alexandria database", "space_group": "P4/mbm", "cell": {"a": 7.483, "c": 2.939}, "sites": [["Ca", "2a", 0, 0, 0], ["Rh", "4g", 0.1518, 0.6518, 0], ["Al", "4h", 0.3613, 0.8613, 0.5]]}}, "values": {"formation_energy_eV_per_atom": -0.845, "energy_above_hull_meV_per_atom": 88, "cohesive_energy_eV_per_atom": 4.87, "band_gap_eV": 0.0, "states_at_fermi_level_per_eV_per_atom": 0.27, "unenhanced_sommerfeld_coefficient_mJ_per_K2_per_mol_of_atoms": 0.64, "density_g_per_cm3": 6.18, "volume_Å3_per_atom": 16.11, "magnetic_order": "none", "dimensions_of_bonding": 3, "is_polar": false, "nearest_neighbours_Å": {"Rh–Al": 2.6, "Ca–Rh": 2.82}, "neighbours": {"Ca": "4 Rh at 2.82 Å, 2 Ca at 2.91 Å and 8 Al at 3.23 Å", "Rh": "6 Al (4 at 2.60 and 2 at 2.65 Å), 2 Ca at 2.82 Å and 2 Rh at 2.91 Å", "Al": "6 Rh (4 at 2.60 and 2 at 2.65 Å), 3 Al (1 at 2.88 and 2 at 2.91 Å) and 4 Ca at 3.23 Å"}, "lowest_mixture_of_other_formulas": [{"formula": "RhAl", "space_group": "Pm-3m", "share_of_atoms": 0.8, "formation_energy_eV_per_atom": -1.167, "structure_is_from": "the Materials Project"}, {"formula": "Ca", "share_of_atoms": 0.2}], "energy_above_that_mixture_meV_per_atom": 88}, "notes_on_the_results": {"notes": ["No lower state came from starting with parallel spins."]}, "run_times": {"relaxation_and_ground_state": ["The learned potential PET-MAD, first guess at the structure, which DFT may not use (10 atoms): 14 s on 4 vCPUs (AMD EPYC).", "r²SCAN single point, 5 runs (10 atoms): from 10 s (192 k-points, light settings) to 20 s (550 k-points) on 4 vCPUs (Intel Xeon), summing to 78 s.", "r²SCAN relaxation (10 atoms, 224 k-points, 4 steps): 22 s on 4 vCPUs (Intel Xeon).", "r²SCAN single point with band energies (10 atoms, 288 k-points, bands at 158 k-points): 8 s on 16 vCPUs (Intel Xeon).", "Together these used 9.7 vCPU-minutes."]}}